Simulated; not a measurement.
{"formula": "Mn5Si3", "space_group": "P6_3/mcm", "property": "surface energy and work function", "of": {"face": "(0 0 0 1)", "terminations": ["Mn3Si3, with 2 Mn at 1.21 Å beneath it as cut", "2 Mn, with Mn3Si3 at 1.20 Å beneath it as cut"]}, "method": {"name": "r²SCAN on a slab", "program": "dft", "known_error": "In our r²SCAN tests on four faces of Fe and Ni, work functions were 0.25 to 1.0 eV too low, and Fe's mean surface energy matched measurement; other magnets' are untested."}, "notes": ["The slab was started in the crystal's magnetic order, and no other was tried at the face.", "The surface stress is rough: in our test on one face of a metal, it went from 0.8 to 1.9 N/m with the mesh and the thickness.", "The moments are sizes, for each element's outermost atoms, however deep those lie. Each is within a sphere whose radius is about 0.4 of its atom's shortest bond, so a change in that bond at the face changes the value by that alone.", "The cut breaks 33.4 Mn–Mn (2.41 to 2.95 Å) and 28.6 Mn–Si (2.44 to 2.65 Å) bonds per nm², for the two new faces together.", "The slab's two sides differ, so its energy and stress are their means, and any pair of numbers is in the order of the terminations.", "The slab is bare and stoichiometric. A learned potential (PET-OMat) chose its cut and starting positions, from which r²SCAN relaxed it, with its middle held. A reconstruction may have been missed, and no other thickness was tried.", "The remaining notes are on the crystal's structure and ground state.", "r²SCAN can give a metal moments that are too large, or that the real one lacks, and can choose the wrong order.", "r²SCAN's large moments on Mn made several metals' volumes over 5% too large in our tests."], "structure": {"cell": {"a": 6.961, "c": 4.822}, "sites": [["Mn", "4d", "1/3", "2/3", 0], ["Mn", "6g", 0.2428, 0, 0.25], ["Si", "6g", 0.5999, 0, 0.25]], "relaxed_in": "r²SCAN", "starting_structure": "a measured one from the Crystallography Open Database", "slab": {"atoms": 48, "thickness_A": 14.5, "surface_cell": {"a": 6.96, "b": 6.96, "gamma": 120.0}}}, "values": {"mean_surface_energy_J_per_m2": 1.74, "work_function_eV": [4.32, 3.82], "mean_tensile_surface_stress_averaged_over_directions_N_per_m": 0.7, "outer_atoms_move_out_from_slab_middle_A": [{"Mn": -0.19, "Si": -0.07}, {"Mn": 0.18}], "moment_within_spheres_of_topmost_atoms_μB": [{"Mn": 3.38}, {"Mn": 3.79}], "their_moment_within_spheres_in_the_crystal_μB": [{"Mn": 3.25}, {"Mn": 2.34}]}, "ground_state": {"method": "r²SCAN", "program": "dft", "energy_above_hull_meV_per_atom": 0, "magnetic_order": "ferromagnetic"}, "notes_on_the_results": {"notes": ["Another cut of this face gives 1.79 J/m²."]}, "run_times": {"this_property": ["The learned potential PET-OMat, first guess at the structure, which DFT may not use (16 atoms): 7 s on 4 vCPUs (AMD EPYC).", "The learned potential PET-OMat, screening and relaxations of candidate slabs, 3 runs (at most 96 atoms): from 45 s (1 face) to 2.0 min (11 faces) on 16 vCPUs (Intel Xeon), summing to 3.8 min.", "r²SCAN relaxation in a fixed cell, 5 runs (spin-polarised, cell with vacuum): from 4.8 min (32 atoms, 48 k-points, 4 steps) to 40 min (48 atoms, 30 k-points, 13 steps) on 16 vCPUs (AMD EPYC), summing to 98 min.", "r²SCAN single point, 8 runs (spin-polarised): from 43 s (16 atoms, 896 k-points) to 27 min (48 atoms, 56 k-points, cell with vacuum) on 16 vCPUs (AMD EPYC), summing to 55 min.", "Together these used 42 vCPU-hours.", "These runs were for 5 cuts of its faces together."]}}